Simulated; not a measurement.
{"formula": "VPt8Zn2", "space_group": "C2/m", "property": "electric field gradients and quadrupole couplings", "method": {"name": "r²SCAN", "program": "dft", "known_error": "These runs use the DFT code's usual PAW data, as the ground state did."}, "notes": ["The gradients are for atoms at rest. Vzz is the tensor's principal value of largest size. A coupling is the size of eQVzz/h, for the isotope's tabulated quadrupole moment Q (Stone, IAEA, INDC(NDS)-0833, 2021). A site's number counts its element's sites in the structure's order.", "Spin–orbit coupling is left out, which can move the gradients at and beside Pt. In our tests it moved some heavy elements' by next to nothing, and Bi's in Bi₂Se₃ by over half.", "The gradients are those of the magnetic state, whose order, uneven filling of the orbitals or slight distortion can give a site a gradient or an asymmetry that the structure's symmetry forbids. Where it makes a site's atoms differ, the largest is given. An NQR line leaves out the hyperfine field of that order, which would split it.", "The remaining notes are on the crystal's structure and ground state.", "r²SCAN can give a metal moments that are too large, or that the real one lacks, and can choose the wrong order."], "caution": "Some of these results are doubtful; see the notes after them.", "structure": {"cell": {"a": 13.959, "b": 3.929, "c": 6.19, "beta": 106.66}, "sites": [["V", "2a", 0, 0, 0], ["Pt", "4i", 0.096, 0, 0.4484], ["Pt", "4i", 0.1802, 0, 0.9216], ["Pt", "4i", 0.3635, 0, 0.8162], ["Pt", "4i", 0.4536, 0, 0.2744], ["Zn", "4i", 0.2761, 0, 0.3609]], "relaxed_in": "r²SCAN", "starting_structure": "a calculated one from the Alexandria database"}, "values": {"sites": {"V": {"Vzz_1e21_V_per_m2": -1.9, "asymmetry": 0.85, "isotope": "51V", "quadrupole_coupling_size_MHz": 2.39, "highest_NQR_line_MHz": 0.473}, "Pt1": {"Vzz_1e21_V_per_m2": 5.82, "asymmetry": 0.52, "Vzz_axis": "at 47° to its shortest bond (to Zn)"}, "Pt2": {"Vzz_1e21_V_per_m2": 5.29, "asymmetry": 0.0, "Vzz_axis": "at 45° to its shortest bond (to Zn)"}, "Pt3": {"Vzz_1e21_V_per_m2": -10.3, "asymmetry": 0.52, "Vzz_axis": "at 46° to its shortest bond (to Pt)"}, "Pt4": {"Vzz_1e21_V_per_m2": -6.1, "asymmetry": 0.36, "Vzz_axis": "at 39° to its shortest bond (to Zn)"}, "Zn": {"Vzz_1e21_V_per_m2": -2.22, "asymmetry": 0.44, "isotope": "67Zn", "quadrupole_coupling_size_MHz": 6.56, "highest_NQR_line_MHz": 1.9}}}, "ground_state": {"method": "r²SCAN", "program": "dft", "energy_above_hull_meV_per_atom": 78, "magnetic_order": "antiferromagnetic"}, "notes_on_the_results": {"notes": ["By Löwdin's projections in the DFT code, Pt1's d orbitals hold 9.10 electrons, and dxy + dx²−y² − (dxz + dyz)/2 − dz² is −0.06, with z along the axis of Vzz; Pt3's d orbitals hold 9.06 electrons, and dxy + dx²−y² − (dxz + dyz)/2 − dz² is +0.04, with z along the axis of Vzz; Pt4's d orbitals hold 9.02 electrons, and dxy + dx²−y² − (dxz + dyz)/2 − dz² is −0.04, with z along the axis of Vzz. These counts move charge from anions to cations, so they compare only between sites with like neighbours, and to about 0.03 electron. A positive imbalance makes Vzz more positive, but uneven p orbitals, which aren't counted, often outweigh it.", "The gradient at Pt1, Pt2, Pt3 and Pt4 is what is left of large parts that cancel.", "At V and Zn, a coarser mesh of k-points may change the gradient by up to a quarter, or by 0.04 × 10²¹ V/m² where it is small.", "We haven't compared a gradient at Pt1, Pt2, Pt3 and Pt4 with measurement, so the known error doesn't cover it.", "Where the asymmetry is near 1, Vzz's sign and axis say little."]}, "run_times": {"this_property": ["r²SCAN single point with electric field gradients (22 atoms, 648 k-points, spin-polarised): 4.0 min on 60 vCPUs (Intel Xeon).", "r²SCAN single point with electric field gradients on a coarser k-mesh as a check (22 atoms, 336 k-points, spin-polarised): 2.7 min on 16 vCPUs (Intel Xeon).", "r²SCAN single point (22 atoms, 336 k-points, spin-polarised): 3.4 min on 16 vCPUs (AMD EPYC).", "Together these used 5.6 vCPU-hours."]}}